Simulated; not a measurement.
{"formula": "ScPt2", "space_group": "Pnma", "property": "Bader charges", "method": {"name": "r²SCAN, with Bader's analysis of the density", "program": "our DFT code", "known_error": "In our tests on over 100 crystals, our DFT code's and VASP's mean charges of an element differed by 0.01 e in the median, and by about 0.3 e at most, in perchlorates, where our DFT code's match a calculation with all the electrons."}, "notes": ["A Bader charge is not an oxidation state: in a salt it's usually smaller, and in an alloy it also counts how the atoms share the space.", "Our own script averages the atoms' charges, and gives any maximum of the density on a bond between two like atoms of a non-metal or metalloid to those atoms.", "Electrons between the atoms, as in an electride, count as an atom's unless the density has a maximum there.", "The values leave out spin–orbit coupling."], "structure": {"cell": {"a": 5.598, "b": 4.077, "c": 8.624}, "sites": [["Sc", "4c", 0.1532, 0.25, 0.104], ["Pt", "4c", 0.1058, 0.25, 0.7633], ["Pt", "4c", 0.1395, 0.25, 0.425]], "relaxed_in": "r²SCAN", "starting_structure": "a calculated one from the Alexandria database"}, "values": {"mean_charges_e": {"Sc": 1.69, "Pt": -0.84}, "mean_basin_volumes_Å3": {"Sc": 9.5, "Pt": 19.9}}, "ground_state": {"method": "r²SCAN", "program": "our DFT code", "energy_above_hull_meV_per_atom": 35, "magnetic_order": "none"}, "notes_on_the_results": {"notes": ["The remaining notes are on the crystal's structure and ground state.", "The crystal lies 35 meV per atom above another structure of this formula, one from Alexandria in space group I4_1/amd."]}, "run_times": {"this_property": ["Our DFT code, r²SCAN single point with Bader charges (12 atoms, 432 k-points): 25 s on 4 vCPUs (AMD EPYC)."]}}